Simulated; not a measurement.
{"title": "Selective deposition: binding and first reactions of SiMe₃(NMe₂) [(dimethylamino)trimethylsilane] on bare β-Mo₂N(001)", "notation": "A star marks what is bound to the surface. Me is methyl and NMe₂ is dimethylamido.", "series": [{"series": "Selective deposition: SiMe₃(NMe₂) [(dimethylamino)trimethylsilane] on each surface", "what_changes": "the surface"}, {"series": "Selective deposition: each inhibitor on bare β-Mo₂N(001)", "what_changes": "the inhibitor"}], "method": {"slab": "The slab was cut from the bulk crystal, with 4 atomic layers. The lowest 2 are held at the bulk's places. The best arrangements from annealing with the learned potential PET-MAD-S were at most 0.01 eV lower in DFT. For this record DFT relaxed all but the 48 held atoms of the slab's 96 (Mo₆₄N₃₂), in a periodic cell of 12.01 by 12.01 Å at 90° (1.44 nm²) that is 27.5 Å high.", "dft": "Plane-wave PAW DFT, with a cutoff of 510 eV (around which the plane waves fade out), a 3×3 mesh of k-points centred on Γ, Gaussian smearing of 0.2 eV and a dipole correction. Each gas is one molecule in a box, at the same cutoff. Structures were converged on r²SCAN+rVV10's own forces, to 0.03 eV/Å unless a doubt says otherwise, by our optimiser, in which a learned potential only chooses the next point. Each energy is then a single point with a search for lower electronic states, magnetic ones included. The values in optB88-vdW, rev-vdW-DF2 and RPBE are such single points on r²SCAN+rVV10's structures, and not those methods' own minima or saddles. RPBE has no dispersion term, so can put a state that dispersion binds, as it does a large adsorbed molecule, far too high.", "search_for_poses": "Poses of the whole molecule were proposed by the learned potential PET-MAD-S 1.6.0 and another learned potential, from 240 starts and by brief heating. DFT relaxed 6 of the lowest. The bound state is the lowest that stayed whole, of those and of the reactions' own starts, and a lower one may exist.", "search_for_reactions": "The sorts of reaction were chosen by rule, from the molecule's groups and the face's sites. Each was searched with the potential PET-MAD (PET-MAD-S 1.6, learned from r²SCAN without spin), with D3(BJ) added, from many docked starts at a few sites of each kind and from the lowest poses, by climbing from half-made bonds and by driving them. DFT followed the likeliest paths of the likeliest sorts, going by their tops and by how firmly their products are held. A product is its own path's, and a lower one may lie at another site. A saddle has a negative curvature in DFT, and was followed down on both sides. No barrier was searched for between the gas, the bound state and a path's own start. A lower path, or another reaction altogether, may exist.", "warnings": "The optimiser's points go through the program's interface for dynamics, which can warn of a trajectory's energy whenever the search jumps to an unrelated structure. A real change of electronic state at a given structure shows against its single point, and is then listed as a doubt.", "states": "All of these are r²SCAN+rVV10's, unless a key names another method. An atom's number is its place in the cell, and a bonded neighbour is any atom within about 1.3 times the sum of the covalent radii, which at a saddle can be a mere contact. Energies count from the surface before the step, with any arriving gas far away. An imaginary wavenumber is from DFT's curvature along a direction that the optimiser's model gave, so its size is a lower limit. Atoms' moments are Hirshfeld's. Where a molecule has no bound empty level, its LUMO is a state of its box. A d band's centre is taken from 10 eV below the Fermi level to 5 eV above. The dipole is the whole cell's, and is positive where its positive end is on top. Lists of vibrations hold the other atoms still, and so can give a smaller imaginary one. Positions are those of the molecule and the atoms that hold it, with the vacuum along +z."}, "known_errors": ["This method's transition states missed our check against measurements: r²SCAN+rVV10 put 18 of 19, mostly of small molecules on silicon and metals, lower against the gas than experiments do, and was off by 0.38 eV on average (76% of their mean size, or 3.7 decades in a rate at 250 °C), and rev-vdW-DF2 by 0.30 eV (59%). A second check judged r²SCAN+rVV10's mean errors by pass marks that we fixed beforehand. Its measurements are mostly of small molecules, and its desorptions mostly of weakly bound ones, near 200 K. The 55 free-energy barriers to desorption from metals were 22% off, mostly too high, which passes, but is no better than guessing one value for all (rev-vdW-DF2 was 30% off, mostly too low, and misses). Without Au and Ag r²SCAN+rVV10's error is 32%, which would miss. The 31 on bare oxides and graphite were 18% off, which passes (rev-vdW-DF2 was 29% off, and misses). The 20 prefactors of desorption were 1.5 decades off, mostly too high, which only just passes, but is no better than guessing one value for all. The 16 free-energy barriers to a first reaction on metals were 26% off, mostly too low, which misses (rev-vdW-DF2 was 26% off, mostly too low, and misses). The 14 free-energy barriers to a layer's decomposition on metals were 51% off, mostly too high, which misses, and is no better than guessing one value for all (rev-vdW-DF2 was 50% off, and misses). The worst was four times too high, in a perfect layer that left its fragments no free site, and 3 more layers gave no value. The 10 chances that a precursor reacts at a collision were 4.2 decades off, too high in 8, which misses, and is no better than guessing one value for all (rev-vdW-DF2 was 4.0 decades off, too high in 8, and misses). About half of those references are our estimates from the dose that saturates a face, whereas the calculation is for its best site. The 12 chances that H₂ or CH₄ reacts at a collision with a metal were 1.6 decades off, too high in 12, which passes (rev-vdW-DF2 was 1.0 decades off, too high in 10, and passes). The 43 full layers' densities were 27% off, which misses. On metals the outcome was right for 42 of 43 molecules that react on heating, and 18 of 27 that leave whole, which misses. Another 5 of its slowest cases hadn't ended. No rate was checked for a precursor of Mo, Ru or Hf, on a native oxide, or for any precursor on a layer.", "In r²SCAN+rVV10, 39 bound states moved by 0.02 eV on average (1% of the binding), and by 0.2 eV at most. The tops of 34 fastest reactions moved by 0.11 eV (11% of the barrier): four were lower by 0.1 to 0.5 eV, and three were higher, the worst by 0.8 and 1.2 eV. Once a slower reaction's top fell by 0.5 eV, which made it the fastest. Both searches share their potentials and their rules for sites, so they can miss the same path.", "Outside the rates, energies are electronic ones, extrapolated to no smearing, with no zero-point, thermal or entropy terms and no spin–orbit coupling. They hold for this slab and coverage, and the slab's size wasn't varied for this case.", "The face is one ideal slab, without steps, defects or impurities other than any that its description names, and it carries one such molecule in each cell.", "These are calculated steps on ideal slabs, and no forecast of whether or where a film grows, even where the methods agree. A rule that we built on such steps called 22 of 50 published cases of selective deposition rightly (44%), where always saying “no selectivity” gets 25.", "The Mo₂N(001) slab isn't in its lowest form. The values here count from the slab as it was prepared, unless they say otherwise."], "doubts": ["Some of these results are doubtful; see the notes after them."], "binding": {"value": {"quantity": "adsorption energy, which is negative where it binds. With its sign turned it's the barrier to desorption, if none lies in the way of adsorption", "eV": {"r²SCAN+rVV10": -1.63, "optB88-vdW": -1.44, "rev-vdW-DF2": -1.35, "RPBE": 0.52}, "agreement": "The slab's 3 methods with dispersion agree on the sign, and span 0.28 eV, or 17% of r²SCAN+rVV10's value. RPBE, without dispersion, has the opposite sign to r²SCAN+rVV10."}, "relaxed_poses_above_the_lowest_in_r²SCAN+rVV10_eV": "0.00, 0.00, 0.06, 0.07, 0.07, 0.61. These are the relaxations' own energies, before any search for a lower magnetic state.", "held_by": "1 bond between its N and the face's Mo", "shortest_distances_Å": {"its N to the face's Mo": 2.4}, "its_most_stretched_bond": "Si–N, by 4%", "states": {"the surface alone": {"bonded_neighbours_Å": {"Mo73": "N82 2.16, N85 2.16, Mo66 2.69, Mo65 2.69", "Mo94": "N57 1.99, N81 2.14, N82 2.15"}, "bader_charges_e": {"Mo73": 0.62, "Mo94": 0.94}, "moments_muB": {"cell": 0.0, "Mo73": 0.02, "Mo94": 0.01}, "work_function_eV": 3.78, "d_band_centres_from_the_fermi_level_eV": {"Mo73": -0.56, "Mo94": -0.63}, "cell's_moment_by_method_muB": {"r²SCAN+rVV10": 0.0, "rev-vdW-DF2": 0.0, "optB88-vdW": 0.0, "RPBE": 0.0}, "dipole_e_Å": 0.29}, "the free molecule": {"bonded_neighbours_Å": {"Si97": "N111 1.73, C98 1.87, C102 1.87, C106 1.88", "H105": "C102 1.09", "N111": "C110 1.45, C112 1.45, Si97 1.73"}, "bader_charges_e": {"Si97": 3.02, "H105": 0.0, "N111": -1.51}, "homo_lumo_gap_eV": {"r²SCAN+rVV10": 4.76}}, "the bound molecule": {"bonded_neighbours_Å": {"Mo73": "N82 2.16, N85 2.17, Mo65 2.70, Mo66 2.71", "Mo94": "N57 2.09, N81 2.16, N82 2.16, N111 2.40", "Si97": "N111 1.81, C98 1.87, C102 1.87, C106 1.87", "H105": "C102 1.10", "N111": "C110 1.48, C112 1.48, Si97 1.81, Mo94 2.40"}, "bader_charges_e": {"Mo73": 0.65, "Mo94": 1.02, "Si97": 2.98, "H105": -0.02, "N111": -1.45, "sum over the atoms from the gas": -0.07}, "moments_muB": {"cell": 2.39, "Mo73": -0.02, "Mo94": 0.0, "Si97": 0.0, "H105": 0.0, "N111": 0.0}, "work_function_eV": 2.91, "dipole_e_Å": 0.99}}, "vibrations": {"method": "r²SCAN+rVV10, harmonic, with imaginary wavenumbers written as negative", "moving_atoms": "C5H15NSi", "zero_point_energy_less_the_reactants_eV": 0.03, "wavenumbers_per_cm": [3122, 3119, 3108, 3089, 3072, 3071, 3030, 3030, 3016, 3005, 3004, 2905, 2900, 2898, 2894, 1501, 1488, 1478, 1474, 1468, 1458, 1452, 1449, 1427, 1426, 1424, 1396, 1273, 1250, 1243, 1240, 1156, 1120, 1087, 1033, 911, 841, 840, 811, 738, 731, 716, 692, 683, 652, 591, 466, 356, 341, 326, 312, 288, 277, 256, 246, 241, 205, 198, 191, 181, 147, 100, 89, 87, 57, 43]}, "positions_Å": "N57 1.51 1.50 10.04; Mo65 2.99 0.01 10.32; Mo66 6.01 3.00 10.30; Mo73 4.51 1.50 11.99; N81 -0.03 -0.01 12.29; N82 3.02 3.03 12.29; N85 6.02 -0.01 12.35; Mo94 1.47 1.53 12.13; Si97 2.36 0.66 15.37; C98 1.90 -1.11 14.96; H99 1.03 -1.18 14.29; H100 2.74 -1.66 14.52; H101 1.59 -1.66 15.86; C102 4.13 1.14 14.95; H103 4.69 0.30 14.53; H104 4.67 1.47 15.85; H105 4.18 2.00 14.26; C106 2.15 0.88 17.22; H107 2.38 1.89 17.55; H108 2.84 0.20 17.72; H109 1.14 0.62 17.56; C110 -0.17 1.49 14.91; N111 1.23 1.78 14.51; C112 1.50 3.18 14.91; H113 -0.43 0.46 14.70; H114 -0.84 2.16 14.35; H115 -0.32 1.70 15.98; H116 2.53 3.45 14.69; H117 1.31 3.33 15.97; H118 0.83 3.84 14.35"}, "notes_on_the_binding": ["In optB88-vdW the atoms' moments differ much from r²SCAN+rVV10's in the surface alone and the bound molecule.", "In rev-vdW-DF2 the atoms' moments differ much from r²SCAN+rVV10's in the surface alone and the bound molecule.", "In RPBE the atoms' moments differ much from r²SCAN+rVV10's in the surface alone and the bound molecule."], "reactions": [{"sort": "scission of one of its C–H bonds on the face's metal atoms", "equation": "SiMe₃(NMe₂) → C₅H₁₄NSi* + H*, by C–H scission, on the face's metal atoms", "reacting_bonds": {"where_the_path's_search_began": "at a C bonded to three H and one Si, over one Mo atom", "bonds_to_break": ["C98–H99"], "pairs_that_the_search_drew_together": ["H99–Mo75", "C98–Mo75"]}, "outcome": "One saddle was found on the path.", "values": [{"quantity": "barrier, from the bound molecule to the highest saddle", "eV": {"r²SCAN+rVV10": 0.6, "optB88-vdW": 0.61, "rev-vdW-DF2": 0.54, "RPBE": 0.69}, "agreement": "The slab's 3 methods with dispersion span 0.07 eV, or 12% of r²SCAN+rVV10's value."}, {"quantity": "energy of the highest saddle, from the reactants apart", "eV": {"r²SCAN+rVV10": -1.04, "optB88-vdW": -0.82, "rev-vdW-DF2": -0.81, "RPBE": 1.21}, "agreement": "The slab's 3 methods with dispersion agree on the sign, and span 0.23 eV, or 22% of r²SCAN+rVV10's value. RPBE, without dispersion, has the opposite sign to r²SCAN+rVV10."}, {"quantity": "reaction energy with all the products on the surface, from the reactants apart", "eV": {"r²SCAN+rVV10": -2.07, "optB88-vdW": -1.81, "rev-vdW-DF2": -1.79, "RPBE": 0.23}, "agreement": "The slab's 3 methods with dispersion agree on the sign, and span 0.28 eV, or 14% of r²SCAN+rVV10's value. RPBE, without dispersion, has the opposite sign to r²SCAN+rVV10."}], "notes": ["In optB88-vdW the atoms' moments differ much from r²SCAN+rVV10's in the surface before the step, the path's start, the saddle and the path's end.", "In rev-vdW-DF2 the atoms' moments differ much from r²SCAN+rVV10's in the surface before the step, the path's start, the saddle and the path's end.", "In RPBE the atoms' moments differ much from r²SCAN+rVV10's in the surface before the step, the path's start, the saddle and the path's end."], "states": [{"state": "the path's start", "is": "a minimum", "energy_eV": -1.63, "lengths_Å": {"C98–H99": 1.09, "H99–Mo75": 2.75, "C98–Mo75": 3.01}, "bonded_neighbours_Å": {"Mo75": "N84 2.16, N87 2.17, Mo68 2.70, Mo67 2.71", "C98": "H100 1.09, H99 1.09, H101 1.10, Si97 1.87", "H99": "C98 1.09"}, "bader_charges_e": {"Mo75": 0.65, "C98": -0.8, "H99": 0.03, "sum over the atoms from the gas": -0.07}, "moments_muB": {"cell": 2.39, "Mo75": -0.02, "C98": 0.0, "H99": 0.0}, "work_function_eV": 2.91, "dipole_e_Å": 0.99, "other_bonds_since_the_reactants": "Mo89–N111 formed"}, {"state": "the saddle", "is": "a saddle", "energy_eV": -1.04, "lengths_Å": {"C98–H99": 1.48, "H99–Mo75": 1.83, "C98–Mo75": 2.38}, "imaginary_wavenumber_per_cm": 1100, "bonded_neighbours_Å": {"Mo75": "H99 1.83, N84 2.17, N87 2.21, C98 2.38, Mo68 2.71, Mo67 2.84", "C98": "H100 1.09, H101 1.10, Si97 1.85, Mo75 2.38", "H99": "Mo75 1.83, Mo92 2.13"}, "bader_charges_e": {"Mo75": 0.83, "C98": -1.04, "H99": -0.11, "sum over the atoms from the gas": -0.4}, "moments_muB": {"cell": -2.37, "Mo75": 0.03, "C98": 0.0, "H99": 0.0}, "work_function_eV": 3.04, "dipole_e_Å": 0.87, "other_bonds_since_the_reactants": "Mo89–N111 and Mo92–H99 formed"}, {"state": "the path's end", "is": "a minimum", "energy_eV": -2.07, "lengths_Å": {"C98–H99": 2.94, "H99–Mo75": 2.11, "C98–Mo75": 2.23}, "bonded_neighbours_Å": {"Mo75": "H99 2.11, N84 2.15, N87 2.19, C98 2.23, Mo67 2.76", "C98": "H100 1.10, H101 1.10, Si97 1.84, Mo75 2.23", "H99": "Mo68 2.03, Mo89 2.11, Mo75 2.11, Mo92 2.13"}, "bader_charges_e": {"Mo75": 0.99, "C98": -1.15, "H99": -0.45, "sum over the atoms from the gas": -0.93}, "moments_muB": {"cell": -2.41, "Mo75": 0.03, "C98": 0.0, "H99": 0.0}, "work_function_eV": 3.26, "dipole_e_Å": 0.7, "other_bonds_since_the_reactants": "Mo68–H99, Mo89–H99, Mo89–N111 and Mo92–H99 formed"}], "vibrations_at_its_top": {"method": "r²SCAN+rVV10, harmonic, with imaginary wavenumbers written as negative", "moving_atoms": "C5H15MoNSi", "zero_point_energy_less_the_reactants_eV": -0.11, "wavenumbers_per_cm": [3134, 3107, 3106, 3089, 3084, 3057, 3036, 3015, 3007, 3001, 2960, 2924, 2909, 2899, 1539, 1499, 1485, 1479, 1463, 1451, 1449, 1446, 1430, 1417, 1399, 1366, 1270, 1254, 1241, 1159, 1122, 1090, 1033, 1012, 914, 874, 840, 806, 758, 739, 731, 700, 680, 649, 606, 586, 469, 396, 359, 337, 330, 301, 290, 260, 254, 240, 220, 212, 200, 188, 183, 173, 158, 135, 118, 91, 68, 51, -1102]}, "positions_Å": {"the saddle": "Mo67 2.99 5.99 10.30; Mo68 6.00 9.04 10.30; Mo75 4.58 7.55 12.06; N84 2.97 8.99 12.28; N87 6.04 5.91 12.27; Mo89 4.46 10.57 12.12; Mo92 7.48 7.57 12.06; Si97 5.24 9.44 15.25; C98 4.87 7.84 14.41; H99 5.82 8.07 13.30; H100 5.40 7.01 14.89; H101 3.79 7.62 14.48; C102 7.03 9.99 15.12; H103 7.70 9.14 14.94; H104 7.36 10.47 16.04; H105 7.22 10.73 14.33; C106 4.81 9.33 17.07; H107 4.89 10.30 17.58; H108 5.52 8.65 17.55; H109 3.81 8.94 17.24; C110 2.80 10.53 14.87; N111 4.22 10.73 14.48; C112 4.60 12.08 14.97; H113 2.47 9.52 14.62; H114 2.17 11.25 14.32; H115 2.65 10.71 15.94; H116 5.63 12.30 14.72; H117 4.45 12.16 16.05; H118 3.96 12.83 14.48", "the path's end": "Mo67 3.01 6.01 10.31; Mo68 6.00 9.02 10.27; Mo75 4.50 7.51 12.08; N84 2.96 9.00 12.22; N87 6.03 5.96 12.31; Mo89 4.53 10.52 12.13; Mo92 7.50 7.53 12.05; Si97 5.01 9.05 15.17; C98 4.42 7.54 14.30; H99 5.98 9.01 12.29; H100 5.03 6.71 14.67; H101 3.39 7.32 14.62; C102 6.87 9.32 15.14; H103 7.40 8.42 14.83; H104 7.23 9.58 16.14; H105 7.20 10.13 14.48; C106 4.52 9.01 16.99; H107 4.75 9.93 17.53; H108 5.08 8.20 17.47; H109 3.46 8.78 17.13; C110 2.78 10.53 14.79; N111 4.23 10.55 14.46; C112 4.78 11.79 15.05; H113 2.33 9.58 14.49; H114 2.28 11.36 14.26; H115 2.62 10.68 15.86; H116 5.84 11.89 14.84; H117 4.61 11.82 16.13; H118 4.27 12.66 14.61"}}, {"sort": "scission of its Si–NMe₂ bond", "equation": "SiMe₃(NMe₂) → SiMe₃* + NMe₂*", "reacting_bonds": {"where_the_path's_search_began": "over one Mo atom", "bonds_to_break": ["Si97–N111"], "pairs_that_the_search_drew_together": ["Si97–Mo94", "N111–Mo94"]}, "outcome": "One saddle was found on the path.", "doubts": ["Some of these results are doubtful; see the notes after them."], "values": [{"quantity": "barrier, from the bound molecule to the highest saddle", "eV": {"r²SCAN+rVV10": 0.98, "optB88-vdW": 1.05, "rev-vdW-DF2": 0.97, "RPBE": 1.21}, "agreement": "The slab's 3 methods with dispersion span 0.08 eV, or 8% of r²SCAN+rVV10's value."}, {"quantity": "energy of the highest saddle, from the reactants apart", "eV": {"r²SCAN+rVV10": -0.65, "optB88-vdW": -0.39, "rev-vdW-DF2": -0.38, "RPBE": 1.73}, "agreement": "The slab's 3 methods with dispersion agree on the sign, and span 0.27 eV, or 42% of r²SCAN+rVV10's value. RPBE, without dispersion, has the opposite sign to r²SCAN+rVV10."}, {"quantity": "reaction energy with all the products on the surface, from the reactants apart", "eV": {"r²SCAN+rVV10": -1.58, "optB88-vdW": -1.19, "rev-vdW-DF2": -1.26, "RPBE": 1.0}, "agreement": "The slab's 3 methods with dispersion agree on the sign, and span 0.39 eV, or 25% of r²SCAN+rVV10's value. RPBE, without dispersion, has the opposite sign to r²SCAN+rVV10."}], "notes": ["In optB88-vdW the atoms' moments differ much from r²SCAN+rVV10's in the surface before the step, the path's start, the saddle and the path's end.", "In rev-vdW-DF2 the atoms' moments differ much from r²SCAN+rVV10's in the surface before the step, the path's start, the saddle and the path's end.", "In RPBE the atoms' moments differ much from r²SCAN+rVV10's in the surface before the step, the path's start, the saddle and the path's end."], "states": [{"state": "the saddle", "is": "a saddle", "energy_eV": -0.65, "lengths_Å": {"Si97–N111": 2.02, "Si97–Mo94": 2.88, "N111–Mo94": 2.2}, "imaginary_wavenumber_per_cm": 100, "bonded_neighbours_Å": {"Mo94": "N57 2.11, N81 2.14, N111 2.20, N82 2.24", "Si97": "C102 1.90, C106 1.91, C98 1.96, N111 2.02", "N111": "C112 1.46, C110 1.46, Si97 2.02, Mo94 2.20"}, "bader_charges_e": {"Mo94": 1.01, "Si97": 2.43, "N111": -1.36, "sum over the atoms from the gas": -0.48}, "moments_muB": {"cell": 2.54, "Mo94": 0.01, "Si97": 0.0, "N111": 0.0}, "work_function_eV": 3.37, "dipole_e_Å": 0.62, "other_bonds_since_the_reactants": "Mo89–C98 and Mo89–H100 formed"}, {"state": "the path's end", "is": "a minimum", "energy_eV": -1.58, "lengths_Å": {"Si97–N111": 3.57, "Si97–Mo94": 3.25, "N111–Mo94": 2.07}, "bonded_neighbours_Å": {"Mo94": "N111 2.07, N57 2.12, N81 2.17, N82 2.19", "Si97": "C102 1.90, C106 1.90, C98 1.97, Mo89 2.47, Mo80 2.85, Mo73 2.86", "N111": "C112 1.45, C110 1.45, Mo94 2.07"}, "bader_charges_e": {"Mo94": 1.16, "Si97": 1.92, "N111": -1.13, "sum over the atoms from the gas": -0.78}, "moments_muB": {"cell": 2.66, "Mo94": 0.01, "Si97": 0.0, "N111": 0.0}, "work_function_eV": 3.14, "dipole_e_Å": 0.8, "other_bonds_since_the_reactants": "Mo73–Si97, Mo80–Si97, Mo89–Si97, Mo89–C98 and Mo89–H100 formed"}], "notes_on_the_results": {"doubts": ["A lower electronic state turned up at the path's end, and was relaxed there. The path itself was followed in a higher one."]}}], "other_sorts_that_were_searched": [{"sort": "scission of one of its C–H bonds at the face's N", "equation": "SiMe₃(NMe₂) → C₅H₁₄NSi* + H*, by C–H scission, with the H going to the face's N", "outcome": "The potential ranked it behind those above, so DFT didn't follow it."}], "rates": {"about": "Rates are by transition-state theory, from each named method's energies on r²SCAN+rVV10's structures, with a value for each temperature. The spread is the range of the methods' logarithms. rev-vdW-DF2 and optB88-vdW are close kin, so their agreement shows little. Gases are ideal, with their translation, rigid rotation, symmetry number and spin. Calculated vibrations are r²SCAN+rVV10's harmonic ones, of the whole molecule and of the surface's light atoms that it engages. A small imaginary one counts as real, and any under 50 cm⁻¹ is raised to that. Estimated vibrations come from a rule of ours, which turns a gas's rigid motions into soft vibrations and is fitted to calculated ones, so their prefactors are only typical ones. On 919 calculated states, most of them outside that fit, it misses the free energy's thermal part by 12% on average (about 13-fold in a rate at 280 °C), and by far more with bulky ligands, so it's shifted to match a like calculated state where there is one. Every site is taken to cover 0.2 nm², to match the calculated one, to ignore its neighbours and to trap each molecule that strikes it while it's empty. Desorption follows from that by detailed balance. “At once” marks a constant over kT/h, about 10¹³ s⁻¹, where this theory fails and no spread is given. A reaction's rate is how fast an unreacted site is converted for good, if that were its only reaction. A product can fall back until its by-product leaves, or until a further step uses it up, which is assumed to take a second. Only the time that a site spends unreacted is counted, so a rate can exceed that step's. An H atom that splits off an arriving molecule on a metal is assumed not to return. The rate includes the wait for a molecule, so it can't exceed the collisions, and methods that all reach that limit may still differ on the barrier. Tunnelling, other conformers and a weakly bound molecule's free gliding are left out, so the spread isn't the whole error. These are single steps on an ideal face, and not rates of growth.", "celsius": [150, 250, 350, 450], "gas_pressure_Pa": 10, "log10_collisions_with_a_site_per_second": [4.4, 4.3, 4.3, 4.3], "the_whole_molecule": {"vibrations": "calculated", "entropy_of_adsorption_J_per_mol_K_at_250_C_and_1_bar": -222, "desorption": {"log10_prefactor_per_second_at_250_C": 19.7, "arrhenius_activation_energy_eV_at_250_C": {"r²SCAN+rVV10": 1.56, "rev-vdW-DF2": 1.28, "optB88-vdW": 1.36}, "log10_rate_constant_per_second": {"r²SCAN+rVV10": [1.1, 4.7, 7.1, 8.8], "rev-vdW-DF2": [4.4, 7.4, 9.3, 10.7], "optB88-vdW": [3.4, 6.6, 8.7, 10.1], "spread": [3.3, 2.7, 2.2, 1.9]}}, "log10_share_of_sites_taken_if_it_did_not_react": {"r²SCAN+rVV10": [0.0, -0.5, -2.8, -4.5], "rev-vdW-DF2": [-0.3, -3.0, -5.0, -6.5], "optB88-vdW": [0.0, -2.2, -4.4, -5.9], "spread": [0.3, 2.5, 2.2, 2.0]}}, "reactions": [{"equation": "SiMe₃(NMe₂) → C₅H₁₄NSi* + H*, by C–H scission, on the face's metal atoms", "note": "By r²SCAN+rVV10 at 350 °C its H could return within a second, so its rate holds only if that H is carried off.", "vibrations": "calculated", "over_its_transition_state_from_the_bound_molecule": {"log10_prefactor_per_second_at_250_C": 12.3, "arrhenius_activation_energy_eV_at_250_C": {"r²SCAN+rVV10": 0.46, "rev-vdW-DF2": 0.41, "optB88-vdW": 0.48}, "log10_rate_constant_per_second": {"r²SCAN+rVV10": [6.8, 7.9, 8.6, 9.1], "rev-vdW-DF2": [7.4, 8.4, 9.0, 9.5], "optB88-vdW": [6.6, 7.7, 8.4, 9.0], "spread": [0.8, 0.7, 0.6, 0.5]}}, "log10_reverse_rate_constant_per_second": {"r²SCAN+rVV10": [0.3, 2.7, 4.4, 5.6], "rev-vdW-DF2": [1.0, 3.3, 4.9, 6.0], "optB88-vdW": [1.0, 3.3, 4.8, 6.0], "spread": [0.7, 0.6, 0.5, 0.4]}, "log10_chance_that_a_colliding_molecule_reacts_before_it_leaves": {"r²SCAN+rVV10": [0.0, 0.0, 0.0, -0.2], "rev-vdW-DF2": [0.0, 0.0, -0.5, -1.3], "optB88-vdW": [0.0, 0.0, -0.4, -1.2], "spread": [0.0, 0.0, 0.5, 1.1]}, "log10_rate_per_site_per_second_if_it_were_the_only_reaction": {"r²SCAN+rVV10": [4.4, 4.3, 4.3, 4.1], "rev-vdW-DF2": [4.4, 4.3, 3.8, 3.0], "optB88-vdW": [4.4, 4.3, 3.9, 3.1], "spread": [0.0, 0.0, 0.5, 1.1]}}, {"equation": "SiMe₃(NMe₂) → SiMe₃* + NMe₂*", "note": "By r²SCAN+rVV10 at 150 °C its product mostly falls back, so its rate rests on the assumed further step, and would be higher if that is quicker, as when its parts move apart on the metal or one of them desorbs.", "vibrations": "calculated and estimated", "over_its_transition_state_from_the_bound_molecule": {"log10_prefactor_per_second_at_250_C": 12.3, "log10_rate_constant_per_second": {"r²SCAN+rVV10": [1.6, 3.7, 5.0, 6.1], "rev-vdW-DF2": [1.7, 3.7, 5.1, 6.1], "optB88-vdW": [0.8, 3.0, 4.5, 5.6], "spread": [0.9, 0.7, 0.6, 0.5]}}, "log10_rate_per_site_per_second_if_it_were_the_only_reaction": {"r²SCAN+rVV10": [0.1, -0.5, -2.9, -4.7], "rev-vdW-DF2": [-0.8, -3.5, -5.5, -7.0], "optB88-vdW": [-2.3, -4.2, -6.1, -7.5], "spread": [2.4, 3.7, 3.2, 2.8]}}]}, "notes_on_the_results": {"doubts": ["In r²SCAN+rVV10 this slab is slightly lower with weak magnetic moments, which may be an artefact of the functional."]}, "run_times": ["placing of the adsorbate's starts, by geometry alone: 6 s on 4 vCPUs (AMD EPYC).", "relaxations with a learned potential, and not DFT, 2 runs (118 atoms): 3 to 47 s each on one shared H100.", "anneals by molecular dynamics, and relaxations with a learned potential, and not DFT, 3 runs (118 atoms): 16 to 73 s each on one shared H100.", "search for poses with the learned potential PET-MAD-S 1.6.0 and D3 (118 atoms): 1,815 s on 16 vCPUs (AMD EPYC).", "r²SCAN+rVV10 relaxation, with the learned potential PET-MAD choosing the steps, 7 runs (96 to 118 atoms): 397 to 1,900 s each on 16 vCPUs (AMD EPYC, Intel Xeon).", "a run of the DFT code that needed more memory (96 atoms): 6,689 s on 16 vCPUs (AMD EPYC).", "r²SCAN+rVV10 single point, with a search for lower electronic states, 7 runs (96 to 118 atoms): 2,307 to 5,890 s each on 32 vCPUs (AMD EPYC, Intel Xeon).", "r²SCAN+rVV10 relaxation of a molecule in the DFT code, with the learned potential PET-MAD choosing the steps (22 atoms): 38 s on 8 vCPUs (AMD EPYC).", "r²SCAN+rVV10 single point of a molecule in the DFT code, with a search for lower electronic states (22 atoms): 36 s on 8 vCPUs (AMD EPYC).", "search for the step's paths with the learned potential PET-MAD and D3(BJ), 3 runs (118 atoms): 2,166 to 4,072 s each on 16 vCPUs (AMD EPYC, Intel Xeon).", "r²SCAN+rVV10 search for saddles and their ends in the DFT code, with the learned potential PET-MAD choosing the steps, 3 runs (118 atoms): 5,295 to 54,061 s each on 32 vCPUs (AMD EPYC).", "r²SCAN+rVV10 single point, with a search for lower electronic states, 3 runs (118 atoms): 8,653 to 14,637 s each on 16 vCPUs (Intel Xeon).", "rev-vdW-DF2 single point of a molecule in the DFT code, with a search for lower electronic states (22 atoms): 27 s on 8 vCPUs (AMD EPYC).", "optB88-vdW single point of a molecule in the DFT code, with a search for lower electronic states (22 atoms): 24 s on 8 vCPUs (AMD EPYC).", "RPBE single point of a molecule in the DFT code, with a search for lower electronic states (22 atoms): 15 s on 8 vCPUs (AMD EPYC).", "rev-vdW-DF2 single point, with a search for lower electronic states, 2 runs (96 to 118 atoms): 325 to 333 s each on 32 vCPUs (AMD EPYC).", "optB88-vdW single point, with a search for lower electronic states, 2 runs (96 to 118 atoms): 283 to 478 s each on 32 vCPUs (AMD EPYC, Intel Xeon).", "RPBE single point, with a search for lower electronic states, 2 runs (96 to 118 atoms): 268 to 299 s each on 32 vCPUs (AMD EPYC).", "rev-vdW-DF2 single points on 3 structures in the DFT code, with a search for lower electronic states, 2 runs (118 atoms): 958 to 2,778 s each on 32 vCPUs (AMD EPYC, Intel Xeon).", "optB88-vdW single points on 3 structures in the DFT code, with a search for lower electronic states, 2 runs (118 atoms): 770 to 1,816 s each on 32 vCPUs (AMD EPYC, Intel Xeon).", "RPBE single points on 3 structures in the DFT code, with a search for lower electronic states, 2 runs (118 atoms): 1,632 to 1,828 s each on 32 vCPUs (AMD EPYC, Intel Xeon).", "r²SCAN+rVV10 relaxation, with the learned potential PET-MAD choosing the steps, 2 runs (118 atoms): 1,221 to 1,445 s each on 32 vCPUs (AMD EPYC).", "r²SCAN+rVV10 force constants by finite differences in the DFT code, 7 runs (96 to 118 atoms): 820 to 12,798 s each on 16 vCPUs (AMD EPYC, Intel Xeon).", "r²SCAN+rVV10 force constants by finite differences in the DFT code (22 atoms): 1,002 s on 8 vCPUs (AMD EPYC)."]}